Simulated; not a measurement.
{"material": "amorphous SiO₂/largely crystalline HfO₂ with an oxide layer of 50% W and 50% Yb, at 10.9×10¹⁴ cations/cm²", "family": "thinner and thicker dipole layers between amorphous silica and largely crystalline hafnia", "design": {"dopant": "Yb", "codopant": "W", "share": 50, "cations": 12}, "added_cations_1e14_per_cm2": {"W": 5.44, "Yb": 5.44}, "method": "Learned potentials made this structure. NEP89 quenched the two films, and PET-MAD relaxed them, and then, with every mass set to 25 u, melted the middle of the stack at 5000 K, held it at 3200 K for 4.5 ps, cooled it to 1400 K in 9 ps and then to 100 K, and relaxed it. r²SCAN in VASP at 420 eV (PAW, Γ point, dipole correction) then relaxed it for up to 12 steps, towards 0.12 eV/Å. Atoms tagged 0 stayed where the potentials put them, and those tagged 2 moved as one body. A threshold shift is the vacuum step of a blank, which is the same stack with a layer of HfO₂, less this stack's. The learned potential is poor for open 4f shells, so it melted Lu in place of Yb, and only the DFT relaxation tells the two apart. There Yb is trivalent, with its 4f electrons held in the core, so their levels are left out of the gap. Our DFT code has no PAW file of Eu, Gd or Yb with 4f in the core, so VASP calculated these cells. The undoped ones are our DFT code's. The blank's layer has as many cations as this one. What HSE06 adds to the blank is taken from a blank with eight. No cell was tested for whether bonds still join the silica to the hafnia.", "check_against_measurements": "At this dose the method failed its check. With La, Al and Y, mean shifts from the blank were 0.37 V off, where predicting no shift gives 0.29, though the three came out in the measured order. From the stack with no layer, which wasn't the check's zero, they were 0.20 V off. The measured values were interpolated or scaled from other doses, and the other elements and quantities are unchecked at this one. No measured shift was compared for W. No measured shift was compared for Yb.", "limits": "There is no silicon channel, gate metal or fixed charge, and the layer was put at the interface by hand. The potentials have no explicit long-range electrostatics. PET-MAD's energies favour large dipoles more than r²SCAN's do, so it probably exaggerates differences between layers. The slab's free faces can set its gap. The melt's height is fixed by an assumed volume for each oxide, which the added thickness mostly repeats.", "note": "This is one small glass. Its step scatters from glass to glass by 0.6 to 1.2 V, depending on the layer, so only the mean of many is a prediction. A state's shares are of its weight inside VASP's PAW spheres, and another division would give other shares.", "zero_of_the_shifts": "The blank only adds HfO₂ to HfO₂, which should shift nothing, yet its vacuum step lies 0.41 ± 0.05 V from that of the stack with no layer, for an unknown cause. So the zero of these shifts is unsure by about that much, and those from the blank were mostly more negative than the measured ones. This layer's mean shift is negative from the blank and positive from the stack with no layer, so the calculation doesn't show which way it moves a threshold.", "threshold_shift_of_all_cells_V": {"mean": -0.281, "standard_error": 0.092, "cells": 128, "mean_from_the_stack_with_no_layer": 0.129}, "r2SCAN": {"vacuum_step_hafnia_less_silica_eV": -1.744, "slab_gap_eV": 2.508, "highest_filled_state_shares": {"Si": 0.01, "O": 0.95, "Hf": 0.0, "Yb": 0.04, "W": 0.0}, "lowest_empty_state_shares": {"Si": 0.0, "O": 0.23, "Hf": 0.01, "Yb": 0.03, "W": 0.71}, "threshold_shift_V": -0.185, "largest_force_left_eV_per_angstrom": 0.594, "dopants": {"W": {"effective_coordination_number": 4.56, "oxygen_bond_angstrom": 1.847, "share_of_its_oxygens_on_Si": 0.12, "share_of_its_oxygens_on_Hf": 0.23}, "Yb": {"effective_coordination_number": 5.63, "oxygen_bond_angstrom": 2.225, "share_of_its_oxygens_on_Si": 0.31, "share_of_its_oxygens_on_Hf": 0.38}}, "Si_O_Si_bridges": 43, "oxygens_on_one_Si": 10, "O_O_bonds": 0}, "structure_from_the_learned_potentials": {"cell_angstrom": [10.5, 10.5, 32.0], "elements": "Si Si O O Si O O Si O Si Si Si O O O O Si Si O O O O Si O O O O O Si O Si O O O O O Si O Si O Si O O O O O O O O O Si O Si Si Si Si O Si O O O O O Si Si O O O O O O Si O Hf O Hf O O O O O O O O O Hf O Hf Hf O O O O O O Hf Hf O Hf Hf O O O O O O Hf Hf O Hf Hf Hf O O Hf O Hf O O Hf O Hf O O Hf Hf O Hf O O O O O O Hf O O O O Hf O Hf O O O O O O O O O Yb O Yb W O O O O Yb Yb O O Yb O O W O O O O W O W O O Yb O W O O O W", "tags": "011000010001101000101101010110100101011010111000000101110001111011010101222121111121211212211212111121122221112122212222222212112221112211221111111111111111111111111111111111111111111", "positions_angstrom": [[4.136, 7.156, 6.671], [7.119, 9.805, 12.427], [7.866, 2.911, 11.434], [8.192, 3.64, 8.99], [0.783, 10.255, 6.323], [3.46, 0.611, 9.355], [5.888, 6.121, 8.89], [4.781, 7.686, 14.862], [10.328, 5.417, 8.268], [1.398, 2.364, 6.817], [1.23, 7.497, 6.242], [7.368, 7.166, 13.425], [8.111, 9.371, 11.208], [1.045, 3.868, 6.393], [5.448, 4.472, 11.424], [9.166, 0.664, 9.188], [3.33, 0.616, 7.748], [4.938, 7.411, 9.287], [4.175, 6.766, 16.002], [4.761, 0.127, 7.209], [7.3, 3.25, 13.96], [1.437, 2.96, 13.505], [5.347, 4.935, 7.868], [3.738, 8.218, 13.72], [4.253, 4.158, 8.777], [8.359, 6.318, 14.321], [7.31, 9.97, 7.424], [1.126, 6.424, 10.335], [8.725, 7.84, 11.068], [4.71, 5.647, 6.552], [8.929, 3.637, 10.439], [0.608, 2.029, 8.198], [0.932, 1.259, 5.688], [1.063, 0.437, 10.342], [3.703, 7.352, 8.23], [5.836, 6.776, 13.874], [5.804, 9.42, 7.493], [3.024, 9.809, 11.714], [2.77, 3.226, 12.512], [8.168, 1.87, 7.043], [0.041, 1.417, 9.572], [9.794, 10.191, 6.92], [7.368, 0.774, 13.033], [5.522, 9.641, 12.278], [9.374, 9.224, 15.935], [0.265, 6.257, 5.799], [1.03, 7.616, 7.872], [5.348, 8.243, 6.424], [2.071, 10.156, 7.342], [5.714, 8.797, 8.996], [7.937, 3.423, 7.416], [10.251, 2.701, 10.479], [8.584, 0.428, 7.667], [2.632, 0.568, 10.756], [4.226, 4.881, 10.469], [0.231, 5.978, 11.62], [6.418, 3.913, 7.239], [10.377, 4.962, 6.706], [2.784, 7.264, 5.814], [4.215, 6.613, 10.549], [9.948, 7.404, 12.082], [9.49, 5.038, 11.056], [9.589, 2.039, 13.2], [0.256, 6.779, 9.037], [4.02, 9.623, 12.971], [7.472, 7.009, 11.791], [2.973, 2.084, 7.118], [9.357, 7.553, 9.59], [0.846, 8.879, 5.472], [0.949, 5.523, 12.937], [8.918, 4.305, 6.461], [8.017, 2.276, 12.901], [3.534, 0.334, 26.464], [10.154, 7.332, 25.0], [6.02, 2.083, 24.7], [8.448, 5.691, 22.247], [6.018, 5.582, 24.707], [1.416, 5.785, 22.035], [3.847, 0.241, 14.199], [6.019, 1.149, 16.057], [4.505, 5.369, 20.74], [0.898, 0.686, 15.09], [0.769, 9.08, 24.708], [3.343, 4.546, 17.709], [0.766, 5.583, 24.714], [0.797, 7.432, 21.089], [7.051, 8.841, 20.67], [2.241, 2.083, 26.092], [5.999, 0.222, 21.068], [8.782, 3.831, 26.469], [8.743, 2.088, 24.505], [7.58, 3.554, 21.76], [9.951, 0.28, 22.895], [3.496, 2.09, 24.508], [5.138, 2.076, 20.859], [10.154, 3.832, 24.997], [3.731, 2.156, 22.389], [9.078, 1.963, 15.728], [5.073, 5.503, 17.453], [8.797, 2.047, 22.402], [6.019, 9.081, 24.705], [9.608, 9.122, 20.761], [9.852, 3.876, 22.847], [3.494, 9.08, 24.512], [3.532, 3.832, 26.467], [8.74, 5.581, 24.512], [2.24, 5.581, 26.097], [3.32, 9.137, 22.292], [8.829, 4.885, 17.85], [8.4, 8.933, 22.455], [2.24, 9.081, 26.095], [0.69, 0.141, 21.147], [8.782, 0.335, 26.459], [8.781, 7.332, 26.47], [7.489, 9.081, 26.093], [9.743, 5.794, 20.565], [10.157, 0.333, 24.992], [6.341, 3.831, 26.518], [3.491, 5.581, 24.51], [7.491, 2.083, 26.089], [3.531, 7.331, 26.465], [4.907, 0.333, 24.994], [6.344, 0.334, 26.518], [1.091, 3.831, 26.524], [3.348, 5.51, 22.349], [7.489, 5.581, 26.095], [7.451, 0.374, 22.447], [5.983, 4.025, 20.559], [1.094, 0.333, 26.518], [1.091, 7.334, 26.528], [6.341, 7.333, 26.521], [1.085, 6.952, 19.088], [1.63, 9.549, 19.834], [4.772, 0.249, 22.837], [4.903, 3.832, 24.993], [8.743, 9.078, 24.51], [6.98, 5.843, 20.77], [7.573, 0.688, 19.787], [0.769, 2.084, 24.705], [4.904, 7.33, 24.994], [1.358, 8.933, 22.324], [5.515, 7.288, 20.751], [7.297, 7.312, 22.73], [4.76, 3.914, 22.904], [3.897, 3.475, 13.614], [7.26, 9.434, 17.75], [4.54, 7.353, 22.786], [4.565, 9.345, 20.604], [4.016, 10.028, 17.382], [3.453, 2.035, 16.515], [9.957, 4.242, 14.951], [7.388, 10.01, 15.738], [2.927, 1.834, 11.679], [10.454, 6.4, 14.528], [0.066, 2.527, 14.741], [4.982, 7.131, 18.783], [0.965, 8.355, 14.409], [2.418, 0.684, 21.99], [0.081, 6.508, 16.699], [5.62, 4.502, 13.517], [0.576, 3.996, 21.019], [5.577, 8.992, 15.401], [2.267, 2.087, 19.061], [8.02, 3.922, 16.037], [1.065, 2.905, 16.402], [10.201, 1.967, 20.935], [8.387, 9.669, 19.122], [6.049, 4.176, 18.633], [2.494, 3.563, 21.785], [0.802, 4.321, 18.77], [2.862, 4.323, 11.262], [4.317, 0.604, 16.02], [8.9, 7.637, 18.628], [0.606, 9.5, 15.691], [9.817, 7.312, 22.759], [1.62, 9.028, 17.037], [2.985, 8.448, 18.761], [2.968, 7.475, 20.93], [9.954, 6.229, 18.352], [9.762, 10.435, 18.432], [6.123, 4.81, 15.901], [7.593, 8.805, 13.679], [2.023, 3.316, 17.871]]}, "structure_after_r2SCAN": {"cell_angstrom": [10.5, 10.5, 32.0], "elements": "Si Si O O Si O O Si O Si Si Si O O O O Si Si O O O O Si O O O O O Si O Si O O O O O Si O Si O Si O O O O O O O O O Si O Si Si Si Si O Si O O O O O Si Si O O O O O O Si O Hf O Hf O O O O O O O O O Hf O Hf Hf O O O O O O Hf Hf O Hf Hf O O O O O O Hf Hf O Hf Hf Hf O O Hf O Hf O O Hf O Hf O O Hf Hf O Hf O O O O O O Hf O O O O Hf O Hf O O O O O O O O O Yb O Yb W O O O O Yb Yb O O Yb O O W O O O O W O W O O Yb O W O O O W", "tags": "011000010001101000101101010110100101011010111000000101110001111011010101222121111121211212211212111121122221112122212222222212112221112211221111111111111111111111111111111111111111111", "positions_angstrom": [[4.136, 7.156, 6.671], [7.16, 9.748, 12.285], [7.823, 2.863, 11.411], [8.192, 3.64, 8.99], [0.783, 10.255, 6.323], [3.46, 0.611, 9.355], [5.888, 6.121, 8.89], [4.969, 7.796, 14.833], [10.328, 5.417, 8.268], [1.398, 2.364, 6.817], [1.23, 7.497, 6.242], [7.362, 7.102, 13.196], [8.149, 9.398, 11.052], [1.045, 3.868, 6.393], [5.503, 4.502, 11.389], [9.166, 0.664, 9.188], [3.33, 0.616, 7.748], [4.938, 7.411, 9.287], [4.46, 6.952, 16.098], [4.761, 0.127, 7.209], [7.311, 3.05, 13.964], [1.488, 2.926, 13.424], [5.347, 4.935, 7.868], [3.844, 8.328, 13.774], [4.253, 4.158, 8.777], [8.275, 6.076, 13.95], [7.31, 9.97, 7.424], [1.098, 6.401, 10.339], [8.699, 7.852, 10.926], [4.71, 5.647, 6.552], [8.888, 3.622, 10.432], [0.608, 2.029, 8.198], [0.932, 1.259, 5.688], [1.081, 0.5, 10.384], [3.703, 7.352, 8.23], [5.854, 6.821, 13.777], [5.804, 9.42, 7.493], [3.05, 9.843, 11.728], [2.852, 3.258, 12.485], [8.168, 1.87, 7.043], [0.04, 1.434, 9.578], [9.794, 10.191, 6.92], [7.444, 0.654, 13.016], [5.573, 9.594, 12.116], [9.666, 8.704, 15.462], [0.265, 6.257, 5.799], [1.03, 7.616, 7.872], [5.348, 8.243, 6.424], [2.071, 10.156, 7.342], [5.714, 8.797, 8.996], [7.937, 3.423, 7.416], [10.236, 2.732, 10.465], [8.584, 0.428, 7.667], [2.662, 0.605, 10.767], [4.258, 4.904, 10.456], [0.142, 5.943, 11.57], [6.418, 3.913, 7.239], [10.377, 4.962, 6.706], [2.784, 7.264, 5.814], [4.22, 6.629, 10.551], [9.865, 7.384, 11.991], [9.378, 5.057, 10.995], [9.635, 1.948, 13.014], [0.256, 6.779, 9.037], [4.127, 9.663, 12.906], [7.38, 7.058, 11.555], [2.973, 2.084, 7.118], [9.361, 7.576, 9.479], [0.846, 8.879, 5.472], [0.815, 5.386, 12.863], [8.918, 4.305, 6.461], [8.045, 2.177, 12.844], [4.136, 0.092, 25.854], [10.756, 7.089, 24.39], [6.622, 1.84, 24.09], [9.06, 5.414, 21.699], [6.62, 5.339, 24.097], [2.011, 5.519, 21.465], [4.145, 0.33, 14.082], [6.465, 1.189, 15.99], [5.109, 5.127, 20.098], [0.939, 0.39, 14.552], [1.371, 8.838, 24.098], [3.704, 4.347, 17.398], [1.368, 5.34, 24.104], [1.42, 7.204, 20.567], [7.72, 8.638, 20.122], [2.843, 1.84, 25.482], [6.631, -0.016, 20.514], [9.384, 3.588, 25.859], [9.345, 1.845, 23.895], [8.165, 3.263, 21.231], [10.571, 0.038, 22.302], [4.098, 1.847, 23.898], [5.737, 1.806, 20.269], [10.756, 3.589, 24.387], [4.354, 1.907, 21.807], [9.156, 1.484, 15.529], [5.428, 5.338, 17.296], [9.398, 1.773, 21.814], [6.621, 8.838, 24.095], [10.26, 8.947, 20.189], [10.45, 3.623, 22.262], [4.096, 8.837, 23.902], [4.134, 3.589, 25.857], [9.342, 5.338, 23.902], [2.842, 5.338, 25.487], [3.927, 8.912, 21.725], [9.177, 4.693, 17.477], [9.053, 8.717, 21.86], [2.842, 8.838, 25.485], [1.345, -0.078, 20.552], [9.385, 0.092, 25.849], [9.383, 7.089, 25.86], [8.091, 8.838, 25.483], [10.319, 5.52, 20.06], [10.759, 0.09, 24.382], [6.943, 3.588, 25.908], [4.093, 5.338, 23.9], [8.093, 1.84, 25.479], [4.133, 7.088, 25.855], [5.509, 0.09, 24.384], [6.946, 0.091, 25.908], [1.693, 3.588, 25.914], [3.946, 5.302, 21.718], [8.091, 5.338, 25.485], [8.065, 0.118, 21.9], [6.562, 3.744, 20.093], [1.696, 0.09, 25.908], [1.693, 7.091, 25.918], [6.943, 7.09, 25.911], [1.642, 6.719, 18.616], [2.282, 9.302, 19.28], [5.403, 0.041, 22.27], [5.505, 3.589, 24.383], [9.345, 8.835, 23.9], [7.6, 5.509, 20.246], [8.269, 0.481, 19.283], [1.371, 1.841, 24.095], [5.506, 7.087, 24.384], [1.962, 8.746, 21.747], [6.276, 7.082, 20.344], [7.903, 7.086, 22.071], [5.435, 3.673, 22.259], [3.947, 3.573, 13.607], [7.747, 9.246, 17.292], [5.193, 7.083, 22.22], [5.257, 9.064, 20.17], [4.481, 9.976, 17.288], [3.767, 1.89, 16.33], [9.872, 3.945, 14.951], [7.934, 10.073, 15.373], [3.052, 1.864, 11.665], [10.301, 6.263, 14.416], [0.123, 2.344, 14.574], [5.696, 6.982, 18.418], [1.219, 8.012, 13.988], [3.066, 0.444, 21.408], [0.64, 6.157, 16.349], [5.76, 4.478, 13.474], [1.212, 3.708, 20.483], [5.829, 9.155, 15.21], [2.605, 1.961, 18.831], [7.85, 3.348, 16.202], [1.242, 2.454, 16.174], [10.795, 1.72, 20.377], [9.008, 9.422, 18.558], [6.625, 3.818, 18.092], [3.134, 3.341, 21.258], [1.185, 4.114, 18.275], [2.903, 4.346, 11.242], [4.804, 0.487, 15.879], [9.441, 7.409, 18.2], [0.905, 9.203, 15.238], [10.419, 7.077, 22.186], [2.129, 8.868, 16.479], [3.499, 8.097, 18.136], [3.533, 7.217, 20.458], [10.43, 5.904, 17.982], [10.347, 10.125, 17.689], [6.309, 4.776, 15.656], [7.69, 8.712, 13.487], [2.439, 3.017, 17.448]]}, "run_times": ["melt and quench of 2 cells with the learned potential PET-MAD, 64 runs (183 atoms): 2,363 to 5,221 s each on 4 vCPUs (AMD EPYC, Intel Xeon).", "r²SCAN relaxation in VASP, 128 runs (183 atoms): 1,918 to 6,652 s each on 16 vCPUs (AMD EPYC, Intel Xeon).", "HSE06 single point in VASP, 4 runs (183 atoms): 1,917 to 3,871 s each on 16 vCPUs (AMD EPYC)."]}